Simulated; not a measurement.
{"formula": "Sr2CaMgSe4", "space_group": "P2/m", "property": "relaxed structure and formation energy", "method": {"name": "r²SCAN+rVV10", "program": "dft", "known_error": "On compounds with a large volume per atom in our tests, it missed measured formation enthalpies by 0.06 eV per atom and volumes by 1.7% on average. Its competing phases and elements may have used any of our builds. Put on one zero, their energies agreed within 0.13 meV per atom in nine of ten, but about one magnetic run in fifty ended in another state."}, "notes": ["A learned potential took the relaxation's first steps, and DFT finished it. No distortion of lower symmetry was looked for, except any that an order of spins or orbitals brings, so the crystal may be unstable against one.", "The hull is built from a list of measured and predicted phases of these elements, in the same method. Most of those were relaxed by a learned potential and then loosely by DFT, which in a few left the potential's cell as it was.", "A label such as Sr1 counts that element's sites, in the structure's order.", "Our list of phases has no other structure of this formula, so none was compared.", "The gap in r²SCAN+rVV10 is typically 20 to 30% too narrow, by our tests."], "structure": {"cell": {"a": 7.32, "b": 4.219, "c": 7.316, "beta": 109.53}, "sites": [["Sr", "1a", 0, 0, 0], ["Sr", "1f", 0, 0.5, 0.5], ["Ca", "1e", 0.5, 0.5, 0], ["Mg", "1g", 0.5, 0, 0.5], ["Se", "2m", 0.2692, 0, 0.7489], ["Se", "2n", 0.2759, 0.5, 0.2671]], "relaxed_in": "r²SCAN+rVV10", "before_relaxation": {"source": "a calculated one from the Alexandria database", "space_group": "P2/m", "cell": {"a": 7.387, "b": 4.262, "c": 7.392, "beta": 109.59}, "sites": [["Sr", "1a", 0, 0, 0], ["Sr", "1f", 0, 0.5, 0.5], ["Ca", "1e", 0.5, 0.5, 0], ["Mg", "1g", 0.5, 0, 0.5], ["Se", "2m", 0.269, 0, 0.7491], ["Se", "2n", 0.2764, 0.5, 0.2674]]}}, "values": {"formation_energy_eV_per_atom": -2.097, "energy_above_hull_meV_per_atom": 49, "cohesive_energy_eV_per_atom": 4.44, "band_gap_eV": 2.57, "gap_is_direct": false, "least_direct_gap_eV": 2.59, "density_g_per_cm3": 4.33, "volume_Å3_per_atom": 26.62, "magnetic_order": "none", "dimensions_of_bonding": 3, "is_polar": false, "nearest_neighbours_Å": {"Mg–Se": 2.86, "Ca–Se": 2.93, "Sr–Se": 3.04}, "neighbours": {"Sr1": "6 Se (2 at 3.11 and 4 at 3.12 Å) [SrSe₆ octahedron, angles 85 to 95°]", "Sr2": "6 Se (4 at 3.04 and 2 at 3.05 Å) [SrSe₆ octahedron, angles 85 to 95°]", "Ca": "6 Se (4 at 2.93 and 2 at 2.94 Å) [CaSe₆ octahedron, angles 85 to 95°]", "Mg": "6 Se (4 at 2.86 and 2 at 2.87 Å) [MgSe₆ octahedron, angles 85 to 95°]", "Se1": "1 Mg at 2.87 Å, 2 Ca at 2.93 Å and 3 Sr (2 at 3.04 and 1 at 3.11 Å)", "Se2": "2 Mg at 2.86 Å, 1 Ca at 2.94 Å and 3 Sr (1 at 3.05 and 2 at 3.12 Å)"}, "lowest_mixture_of_other_formulas": [{"formula": "SrSe", "space_group": "Fm-3m", "share_of_atoms": 0.5, "formation_energy_eV_per_atom": -2.388, "structure_is_from": "the Materials Project"}, {"formula": "CaSe", "space_group": "Fm-3m", "share_of_atoms": 0.25, "formation_energy_eV_per_atom": -2.337, "structure_is_from": "the Materials Project"}, {"formula": "MgSe", "space_group": "Fm-3m", "share_of_atoms": 0.25, "formation_energy_eV_per_atom": -1.473, "structure_is_from": "the Materials Project"}], "energy_above_that_mixture_meV_per_atom": 49}, "notes_on_the_results": {"notes": ["Through its 6 Se, Sr1 shares edges with 6 Sr, 4 Ca and 2 Mg, and corners with 6 Mg. Through its 6 Se, Sr2 shares edges with 6 Sr, 2 Ca and 4 Mg, and corners with 6 Ca. Through its 6 Se, Ca shares edges with 6 Sr, 2 Ca and 4 Mg, and corners with 6 Sr. Through its 6 Se, Mg shares edges with 6 Sr, 4 Ca and 2 Mg, and corners with 6 Sr.", "The formation energy is relative to fcc Sr (ferromagnetic in r²SCAN+rVV10, unlike the real metal; the moments lower that metal by about 8 meV per Sr atom), fcc Ca, hcp Mg and trigonal Se.", "No moments survive from a start with parallel spins.", "The band gap is indirect, from Γ to the zone-boundary point k = (0.5, 0.5, −0.5). The least direct gap lies at Γ. Here k is in the reciprocal axes of the conventional cell."]}, "run_times": {"relaxation_and_ground_state": ["The learned potential PET-MAD, first guess at the structure, which DFT may not use (8 atoms): 15 s on 4 vCPUs (AMD EPYC).", "r²SCAN+rVV10 single point, 2 runs (8 atoms): 14 s (48 k-points, spin-polarised) and 16 s (200 k-points) on 4 vCPUs (AMD EPYC).", "r²SCAN+rVV10 relaxation (8 atoms, 48 k-points, 5 steps): 13 s on 4 vCPUs (AMD EPYC).", "r²SCAN+rVV10 single point with band energies (8 atoms, 48 k-points, bands at 114 k-points): 12 s on 16 vCPUs (AMD EPYC).", "r²SCAN+rVV10 single point with band energies (8 atoms, 48 k-points, bands at 10 k-points): 8 s on 4 vCPUs (AMD EPYC).", "Together these used 7.6 vCPU-minutes."]}}